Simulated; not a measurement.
{"material": "amorphous Hf₅₂Nb₂₂Ti₁₅Al₁₁ oxide", "family": "amorphous high-κ oxides", "design": {"base": "Hf", "second": "Nb", "second_percent": 22, "third": "Al", "third_percent": 11, "fourth": "Ti", "fourth_percent": 15, "nitrogen": 0}, "nominal_atomic_percent": {"Al": 3.6, "Hf": 17.02, "Nb": 7.2, "O": 67.27, "Ti": 4.91}, "method": "One cell of this glass, which learned potentials quenched from the melt and DFT then relaxed. One cell's values scatter about the glass's. Springs kept the hot anions from pairing. So fast a quench leaves more disorder than a real glass has, and the composition may really crystallise or unmix. VASP then calculated the cells in r²SCAN+rVV10 at one k-point, without spin. A cell counts as relaxed if no force is over 0.15 eV/Å. A learned potential proposes how the ions follow a strain or a field, and directions in which it slides are pinned. That can leave one cell's modulus a fifth too high. The moduli are Voigt's averages, an upper bound. Neighbours are counted within 1.32 times the cation's usual distance to its three nearest anions, and their means are over the cations. The mean bond length averages each kind of bond's median. The formation energy is from the elements' crystals and molecules, whose runs had their own cutoff and k-meshes, with no correction. The electrons' responses are plain r²SCAN's. The spectrum is of independent electrons on a finer mesh, with the empty bands raised by HSE06's shift. Tauc's line is fitted where α is 30,000 to 200,000 per cm, and no gap is given where it ends well below the cells' lowest transitions. The index is at 633 nm, from ε∞ in a finite field, with that spectrum's dispersion.", "check_against_measurements": {"summary": "Against measurements on dense films and bulk glasses of oxides and oxynitrides, this method's mean error, and its root-mean-square error in a change, were: density 1% low and 5% (45 cases); Young's modulus 18% low and 21% (29 cases); index 1% high and 3% (34 cases); dielectric constant κ 3% low and 37% (76 cases); Tauc gap 13% low and 23% (31 cases, and 1 with no value). Over amorphous materials of all sorts, they were 1% high and 2% for 50 bond lengths, and 1% high and 13% for 53 coordination numbers. No formation energy or thermal conductivity was compared.", "properties": {"density": {"bar": "met", "least_change_taken_as_resolved": "12%"}, "Young's modulus": {"bar": "missed, with an error in a change of 21% (23% among films), against a bar of 11% and 64% for predicting no change", "least_change_taken_as_resolved": "26%"}, "refractive index": {"bar": "missed, with an error in a change of 4.1% among films, against a bar of 3.5% and 19% for predicting no change", "least_change_taken_as_resolved": "7%"}, "dielectric constant κ": {"bar": "missed, with an error in a change of 37% (45% among films), against a bar of 15% and 90% for predicting no change", "least_change_taken_as_resolved": "57%"}, "Tauc gap": {"bar": "missed, with an error in a change of 23%, against a bar of 9% and 39% for predicting no change", "least_change_taken_as_resolved": "26%"}, "mean bond length": {"bar": "missed, with an error in a change of 2.7% among films, against a bar of 2% and 22% for predicting no change", "least_change_taken_as_resolved": "4%"}, "mean coordination number": {"bar": "missed, with an error in a change of 13% (15% among films), against a bar of 10% and 69% for predicting no change", "least_change_taken_as_resolved": "17%"}}}, "atoms_in_the_cell": {"Al": 3, "Hf": 17, "Nb": 7, "O": 66, "Ti": 5}, "density_g_per_cm3": 7.052, "youngs_modulus_gpa": 121.631, "mean_coordination": 5.938, "mean_bond_length_angstrom": 2.03, "formation_energy_ev_per_atom": -3.404, "bulk_modulus_gpa": 104.137, "shear_modulus_gpa": 46.59, "failures": [], "structure_from_the_learned_potential": {"cubic_cell_side_angstrom": 10.618, "positions_angstrom": {"Al": [[3.971, 7.039, 7.373], [7.26, 1.568, 7.506], [0.511, 7.255, 0.455]], "Hf": [[2.075, 9.22, 9.091], [10.306, 7.63, 4.151], [2.587, 9.696, 5.74], [9.341, 3.127, 3.401], [4.788, 4.231, 3.33], [3.963, 2.132, 0.278], [9.626, 0.009, 2.233], [9.122, 9.561, 9.645], [10.402, 7.441, 7.458], [7.434, 5.319, 4.711], [4.732, 7.366, 4.363], [7.744, 9.98, 5.055], [7.131, 7.549, 6.935], [7.986, 7.264, 1.708], [2.842, 5.334, 9.415], [4.398, 8.011, 0.933], [7.046, 1.136, 10.385]], "Nb": [[5.507, 4.302, 7.103], [2.591, 2.373, 7.755], [5.898, 4.716, 10.464], [5.415, 9.775, 8.479], [10.2, 4.452, 0.138], [4.246, 0.355, 3.28], [1.859, 4.799, 4.707]], "O": [[0.578, 7.444, 2.281], [2.952, 1.605, 1.895], [9.232, 3.647, 1.458], [8.708, 6.417, 3.438], [9.12, 8.775, 0.892], [1.585, 0.964, 6.898], [5.435, 7.817, 8.057], [5.936, 5.932, 3.381], [6.213, 8.182, 1.686], [9.278, 4.022, 9.264], [8.797, 0.656, 0.561], [6.222, 0.147, 3.718], [2.872, 0.729, 4.466], [4.256, 9.394, 4.447], [7.048, 1.272, 5.812], [0.116, 1.661, 2.887], [0.211, 8.081, 9.458], [5.445, 0.997, 0.901], [1.222, 8.857, 7.123], [8.415, 1.257, 3.591], [0.835, 10.113, 1.72], [7.292, 3.609, 3.266], [6.83, 3.099, 10.311], [2.692, 7.284, 8.602], [4.944, 2.214, 3.58], [0.256, 10.497, 9.007], [0.498, 4.142, 3.424], [6.726, 8.097, 4.967], [6.933, 9.698, 9.791], [6.171, 5.289, 8.67], [10.516, 5.487, 7.565], [3.536, 7.426, 2.681], [9.232, 8.013, 5.87], [9.441, 0.02, 6.07], [7.212, 3.326, 7.488], [5.706, 6.138, 6.102], [4.179, 9.317, 9.909], [2.808, 3.832, 3.162], [3.791, 5.302, 7.549], [1.231, 5.693, 10.54], [8.612, 8.047, 8.349], [2.126, 8.253, 0.426], [3.419, 7.746, 5.91], [7.058, 5.797, 0.739], [0.806, 6.341, 5.206], [4.33, 2.784, 7.054], [9.573, 6.249, 0.585], [4.324, 6.193, 10.616], [8.083, 5.759, 6.644], [3.683, 9.925, 7.529], [1.307, 8.978, 4.218], [5.881, 1.086, 8.574], [2.948, 1.282, 9.329], [4.834, 3.838, 1.365], [5.961, 3.828, 5.223], [6.801, 9.661, 6.979], [8.973, 4.011, 5.184], [8.513, 0.817, 8.527], [3.611, 9.782, 1.937], [8.952, 9.193, 3.499], [1.737, 3.703, 8.641], [9.985, 2.597, 7.122], [4.149, 3.735, 9.623], [1.174, 3.244, 0.667], [3.659, 5.509, 4.604], [1.936, 3.578, 5.982]], "Ti": [[1.537, 2.723, 2.315], [6.692, 2.008, 4.178], [1.911, 8.854, 2.365], [9.209, 4.249, 7.298], [10.285, 0.845, 7.379]]}}, "structure_relaxed_by_dft": {"cubic_cell_side_angstrom": 10.602, "positions_angstrom": {"Al": [[4.007, 6.983, 7.3], [7.255, 1.536, 7.504], [0.486, 7.25, 0.447]], "Hf": [[2.076, 9.209, 9.061], [10.314, 7.636, 4.144], [2.575, 9.708, 5.724], [9.342, 3.127, 3.379], [4.787, 4.232, 3.346], [3.908, 2.132, 0.29], [9.62, 0.008, 2.23], [9.107, 9.549, 9.613], [10.407, 7.436, 7.438], [7.469, 5.351, 4.643], [4.709, 7.376, 4.365], [7.722, 9.942, 5.043], [7.101, 7.536, 6.945], [8.009, 7.256, 1.68], [2.847, 5.352, 9.408], [4.418, 8.007, 0.931], [7.015, 1.111, 10.39]], "Nb": [[5.539, 4.34, 7.088], [2.611, 2.418, 7.747], [5.888, 4.688, 10.485], [5.375, 9.76, 8.474], [10.223, 4.428, 0.085], [4.253, 0.367, 3.274], [1.854, 4.807, 4.724]], "O": [[0.573, 7.424, 2.274], [2.958, 1.587, 1.941], [9.275, 3.639, 1.437], [8.748, 6.397, 3.387], [9.16, 8.757, 0.882], [1.609, 1.003, 6.892], [5.416, 7.823, 8.102], [5.925, 5.935, 3.394], [6.235, 8.188, 1.67], [9.276, 3.946, 9.228], [8.776, 0.636, 0.561], [6.235, 0.149, 3.705], [2.88, 0.754, 4.465], [4.284, 9.401, 4.44], [7.077, 1.27, 5.802], [0.123, 1.656, 2.897], [0.216, 8.067, 9.422], [5.411, 1.003, 0.921], [1.192, 8.903, 7.086], [8.408, 1.251, 3.562], [0.851, 10.123, 1.706], [7.294, 3.609, 3.249], [6.819, 3.079, 10.309], [2.69, 7.277, 8.537], [4.956, 2.219, 3.624], [0.269, 10.49, 9.003], [0.506, 4.141, 3.441], [6.732, 8.025, 4.953], [6.913, 9.669, 9.785], [6.151, 5.272, 8.689], [10.371, 5.482, 7.516], [3.543, 7.412, 2.664], [9.179, 7.9, 5.862], [9.443, 10.565, 6.034], [7.222, 3.286, 7.492], [5.512, 6.247, 6.188], [4.146, 9.325, 9.91], [2.812, 3.831, 3.193], [3.759, 5.25, 7.554], [1.226, 5.697, 10.525], [8.597, 8.032, 8.321], [2.111, 8.241, 0.417], [3.375, 7.777, 5.898], [7.036, 5.774, 0.781], [0.824, 6.363, 5.234], [4.382, 2.795, 7.07], [9.543, 6.221, 0.529], [4.323, 6.195, 0.0], [7.848, 5.644, 6.636], [3.674, 9.93, 7.508], [1.311, 8.975, 4.191], [5.882, 1.079, 8.573], [2.937, 1.281, 9.31], [4.827, 3.819, 1.383], [5.977, 3.905, 5.212], [6.768, 9.641, 6.945], [8.973, 4.025, 5.166], [8.511, 0.767, 8.499], [3.613, 9.764, 1.928], [8.946, 9.167, 3.498], [1.695, 3.709, 8.644], [9.938, 2.545, 7.073], [4.11, 3.732, 9.638], [1.258, 3.254, 0.677], [3.646, 5.515, 4.605], [1.945, 3.58, 6.003]], "Ti": [[1.553, 2.72, 2.336], [6.711, 2.006, 4.177], [1.916, 8.85, 2.33], [9.121, 4.18, 7.261], [10.293, 0.807, 7.347]]}}, "run_times": ["melt and quench on the learned potential PET-MAD-S 1.6 (with VASP's single points, to correct its pressure), 6 runs (97 to 104 atoms): 6,238 to 10,594 s each on 4 vCPUs (AMD EPYC).", "r²SCAN+rVV10 relaxation in VASP, 6 runs (97 to 104 atoms): 543 to 2,341 s each on 16 vCPUs (AMD EPYC, Intel Xeon).", "r²SCAN response to a field in VASP, 4 runs (97 to 104 atoms): 1,676 to 3,125 s each on 16 vCPUs (AMD EPYC).", "r²SCAN+rVV10 force constants in VASP, 4 runs (97 to 104 atoms): 901 to 1,323 s each on 16 vCPUs (AMD EPYC).", "r²SCAN+rVV10 elastic constants in VASP, 6 runs (97 to 104 atoms): 1,138 to 1,976 s each on 16 vCPUs (AMD EPYC).", "HSE06 levels in VASP, 4 runs (97 to 104 atoms): 207 to 356 s each on 16 vCPUs (AMD EPYC).", "r²SCAN optical spectrum in VASP, 4 runs (97 to 104 atoms): 795 to 963 s each on 16 vCPUs (AMD EPYC)."]}